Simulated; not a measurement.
{"formula": "Mg2ZnO3", "space_group": "Cmc2_1", "property": "point defect", "of": {"defect": "Mg on Zn's site"}, "method": {"name": "HSE06 supercell at one k-point, with the atoms held where r²SCAN left them after a search in PBEsol, and corrected for its size", "program": "VASP 6.6.1, with our DFT code for the band gap and the permittivities, and pydefect 0.10.1 for the correction"}, "notes": ["Charges from +2 to −2 were calculated, in a supercell of 72 atoms whose images lie 9.8 Å apart. There, at one mean-value k-point, away from Γ, VASP relaxed 17 defect structures with PBEsol, and then, with r²SCAN, the best at each charge that the defect held. A relaxation stops, often at its first step in the second functional, once it is predicted to gain under 4 meV more in the first or 8 meV in the second, and that gain is counted. One that runs out of steps may have up to 50 meV left. The size correction (after Kumagai and Oba) uses a static permittivity of 6.1 to 7.3 by axis.", "An electron that might trap itself beside it wasn't sought.", "The remaining notes are on the crystal's structure and ground state.", "The gap in r²SCAN is typically 20 to 30% too narrow, by our tests."], "caution": "Some of these results are doubtful; see the notes after them.", "structure": {"cell": {"a": 9.781, "b": 5.645, "c": 5.131}, "sites": [["Mg", "8b", 0.1663, 0.168, 0], ["Zn", "4a", 0, 0.3324, 0.4979], ["O", "4a", 0, 0.3329, 0.8865], ["O", "8b", 0.1677, 0.1648, 0.3856]], "relaxed_in": "r²SCAN", "starting_structure": "a calculated one from the Alexandria database"}, "values": {"stable_charges": null, "transition_levels": null}, "ground_state": {"method": "r²SCAN", "program": "our DFT code", "energy_above_hull_meV_per_atom": 72, "magnetic_order": "none"}, "notes_on_the_results": {"notes": ["VASP then ran HSE06 on two of the defect's structures and on the perfect cell, with the atoms held. Those are the states that were stable in r²SCAN or might become so, and the hybrid hasn't tested any other charge. The valence-band top is the perfect cell's highest level, moved by r²SCAN's step from its k-point to the true top, and the gap of 4.3 eV is HSE06's by our DFT code.", "Its levels in HSE06 aren't settled, since the study in r²SCAN, with self-interaction taken out, traps a hole on it, and the hybrid binds it less than that study does, and by under 0.6 eV if at all, on a structure from that study.", "Counting from the valence-band top, the study from r²SCAN's energies, in the same gap, has (+1/0) at 0.38 eV. That study's energy at a charge of +1 isn't plain r²SCAN's, whose self-interaction tends to spread a carrier. The trapped hole's energy is taken from its orbital, as calculated in the same structure without that carrier. Not all of that study's levels are settled.", "These further numbers aren't settled. A state at a charge of +1 isn't counted, since some of the charge is in a band. If it is counted, then by HSE06's own states, at +1 and 0, (+1/0) lies 0.23 eV inside the valence band, and the charge is 0 throughout the gap. The energy of so spread a hole depends on the cell. At its one k-point, the perfect crystal's highest filled level lies 0.09 eV below the valence-band top, and the hole gains up to 0.15 eV by exchange with itself.", "The remaining notes are on the crystal's structure and ground state.", "Another structure of this formula, one from the Materials Project in space group P-3m1, lies 38 meV per atom below the crystal."], "on_the_method": {"known_error": "This sort of defect wasn't checked systematically, but donors' levels deeper than 0.1 eV were 0.3 eV from measured ones on average, and anion vacancies' 0.5 eV."}}, "run_times": {"this_property": ["Our DFT code, r²SCAN single point (12 atoms, 72 k-points): 8 s on 4 vCPUs (AMD EPYC).", "Our DFT code, HSE06 single point (12 atoms, 36 k-points): 18 s on 16 vCPUs (AMD EPYC).", "Our DFT code, r²SCAN single point with band energies (12 atoms, 150 k-points, bands at 4 k-points): 12 s on 4 vCPUs (AMD EPYC).", "Our DFT code, r²SCAN DFPT Γ-point phonons, permittivity and Born charges with their ground state (12 atoms, 72 k-points, further k-points of its own for the field's response): 24 s on 16 vCPUs (AMD EPYC).", "pydefect, finite-size charge corrections, 17 runs: 2 to 4 s each on 4 vCPUs (AMD EPYC), summing to 40 s.", "Its runs, timed or not, include those on the perfect crystal, and the semilocal search for the defect's structures."]}}